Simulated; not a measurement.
{"formula": "CaYZnGa", "space_group": "F-43m", "property": "Bader charges", "method": {"name": "r²SCAN, with Bader's analysis of the density", "program": "our DFT code", "known_error": "In our tests on over 100 crystals, our DFT code's and VASP's mean charges of an element differed by 0.01 e in the median, and by about 0.3 e at most, in perchlorates, where our DFT code's match a calculation with all the electrons."}, "notes": ["A Bader charge is not an oxidation state: in a salt it's usually smaller, and in an alloy it also counts how the atoms share the space.", "Our own script averages the atoms' charges, and gives any maximum of the density on a bond between two like atoms of a non-metal or metalloid to those atoms.", "Electrons between the atoms, as in an electride, count as an atom's unless the density has a maximum there."], "structure": {"cell": {"a": 7.191}, "sites": [["Ca", "4a", 0, 0, 0], ["Y", "4b", 0.5, 0.5, 0.5], ["Zn", "4c", 0.25, 0.25, 0.25], ["Ga", "4d", 0.75, 0.75, 0.75]], "relaxed_in": "r²SCAN", "starting_structure": "a calculated one from the Alexandria database"}, "values": {"mean_charges_e": {"Ca": 1.3, "Y": 1.47, "Zn": -1.11, "Ga": -1.66}, "mean_basin_volumes_Å3": {"Ca": 14.1, "Y": 18.4, "Zn": 27.7, "Ga": 32.7}}, "ground_state": {"method": "r²SCAN", "program": "our DFT code", "energy_above_hull_meV_per_atom": 53, "magnetic_order": "none"}, "run_times": {"this_property": ["Our DFT code, r²SCAN single point with Bader charges (4 atoms, 13×13×13 k-mesh): 11 s on 4 vCPUs (AMD EPYC)."]}}